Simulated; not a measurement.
{"formula": "Zr3PdPt2ZnIn2", "space_group": "Amm2", "property": "Bader charges", "method": {"name": "r²SCAN, with Bader's analysis of the density", "program": "our DFT code", "known_error": "In our tests on over 100 crystals, our DFT code's and VASP's mean charges of an element differed by 0.01 e in the median, and by about 0.3 e at most, in perchlorates, where our DFT code's match a calculation with all the electrons."}, "notes": ["A Bader charge is not an oxidation state: in a salt it's usually smaller, and in an alloy it also counts how the atoms share the space.", "Our own script averages the atoms' charges, and gives any maximum of the density on a bond between two like atoms of a non-metal or metalloid to those atoms.", "Electrons between the atoms, as in an electride, count as an atom's unless the density has a maximum there.", "The values leave out spin–orbit coupling."], "structure": {"cell": {"a": 3.494, "b": 12.963, "c": 7.452}, "sites": [["Zr", "2a", 0, 0, 0], ["Zr", "4d", 0, 0.1933, 0.3741], ["Pd", "2a", 0, 0, 0.5626], ["Pt", "4e", 0.5, 0.1654, 0.0883], ["Zn", "2b", 0.5, 0, 0.3094], ["In", "4e", 0.5, 0.1308, 0.7173]], "relaxed_in": "r²SCAN", "starting_structure": "a calculated one from the Open Quantum Materials Database"}, "values": {"mean_charges_e": {"Zr": 1.7, "Pd": -1.18, "Pt": -1.95, "Zn": -0.06, "In": 0.02}, "mean_basin_volumes_Å3": {"Zr": 14.3, "Pd": 20.5, "Pt": 25.4, "Zn": 14.8, "In": 19.8}}, "ground_state": {"method": "r²SCAN", "program": "our DFT code", "energy_above_hull_meV_per_atom": 0, "magnetic_order": "none"}, "run_times": {"this_property": ["Our DFT code, r²SCAN single point with Bader charges (9 atoms, 540 k-points): 55 s on 4 vCPUs (AMD EPYC)."]}}